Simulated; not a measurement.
{"formula": "FeC6N2H4Br2", "space_group": "Pmc2_1", "property": "magnetic ground state among collinear orders", "method": {"name": "r²SCAN+rVV10", "program": "dft", "known_error": "On insulators without a U in our tests, it told rightly whether a magnet has a net moment or is an antiferromagnet in 124 of 135, missed measured ordered moments by 0.4 μB on average, and gave an order to 9 of 22 that really have none. Its competing phases and elements may have used one too. Put on one zero, their energies agreed within 0.13 meV per atom in nine of ten, but about one magnetic run in fifty ended in another state."}, "notes": ["The moments are spins alone, and a site's is that within a sphere whose radius is about 0.4 of its atom's shortest bond.", "Without a U, the gap in r²SCAN+rVV10 of a compound with moments on an open d shell can be several times too narrow."], "caution": "Some of these results are doubtful; see the notes after them.", "values": {"magnetic_order": "antiferromagnetic", "kind_of_order_is_decided_in_this_method": true, "net_moment_μB_per_formula_unit": 0.0, "site_moments_μB": {"Fe": [3.38, -3.38]}, "list_of_orders": [{"order": "the ground state's order (spins opposed in all of the Fe–Fe pairs at 3.68 Å, all at 7.19 Å and none at 8.21 Å)", "energy_meV_per_magnetic_atom": -10.0}, {"order": "spins opposed in all of the Fe–Fe pairs at 3.68 Å, none at 7.19 Å and none at 8.21 Å", "energy_meV_per_magnetic_atom": -9.8}, {"order": "spins opposed in all of the Fe–Fe pairs at 3.68 Å, all at 7.19 Å and half at 8.21 Å", "energy_meV_per_magnetic_atom": -8.5}, {"order": "spins opposed in half of the Fe–Fe pairs at 3.68 Å, all at 7.19 Å and none at 8.21 Å", "energy_meV_per_magnetic_atom": -8.4}, {"order": "parallel spins", "energy_meV_per_magnetic_atom": 0}]}, "structure": {"cell": {"a": 3.69, "b": 7.181, "c": 16.145}, "sites": [["Fe", "2a", 0, 0.1024, 0], ["C", "2a", 0, 0.1438, 0.3351], ["C", "2a", 0, 0.1616, 0.1857], ["C", "2a", 0, 0.2525, 0.2621], ["C", "2a", 0, 0.4476, 0.2646], ["C", "2a", 0, 0.4412, 0.1161], ["C", "2a", 0, 0.4592, 0.6898], ["N", "2a", 0, 0.0512, 0.3936], ["N", "2a", 0, 0.2538, 0.1139], ["H", "2a", 0, 0.0113, 0.1821], ["H", "2a", 0, 0.3088, 0.6872], ["H", "2a", 0, 0.488, 0.5569], ["H", "2a", 0, 0.521, 0.3232], ["Br", "2b", 0.5, 0.1222, 0.5585], ["Br", "2b", 0.5, 0.322, 0.9398]], "relaxed_in": "r²SCAN+rVV10", "starting_structure": "a measured one from the Crystallography Open Database"}, "ground_state": {"method": "r²SCAN+rVV10", "program": "dft", "energy_above_hull_meV_per_atom": 243}, "notes_on_the_results": {"notes": ["By their coarse meshes of k-points, the list's energies can be several meV off.", "Spins are opposed in all of the Fe–Fe pairs at 3.69 Å.", "This is the lowest state found from 14 collinear starts. The list's distances and energies, per Fe, are from rougher runs with fewer k-points, on the structure relaxed from parallel spins. With the two compared states relaxed and with the full k-points, this state lies 10.3 meV per Fe below parallel spins. The list leaves out further states, from −8.3 up."]}}